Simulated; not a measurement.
{"formula": "C16H12Br2CuN8", "space_group": "P-1", "property": "Bader charges", "method": {"name": "r²SCAN+rVV10, with Bader's analysis of the density", "program": "our DFT code", "known_error": "In our tests on over 100 crystals, our DFT code's and VASP's mean charges of an element differed by 0.01 e in the median, and by about 0.3 e at most, in perchlorates, where our DFT code's match a calculation with all the electrons."}, "notes": ["Sites are numbered by element in the order of the structure's list, and are given only where an element's atoms differ by 0.05 e or more.", "A Bader charge is not an oxidation state: in a salt it's usually smaller, and in an alloy it also counts how the atoms share the space.", "Our own script averages the atoms' charges, and gives any maximum of the density on a bond between two like atoms of a non-metal or metalloid to those atoms.", "The remaining notes are on the crystal's structure and ground state.", "Without a U, the gap in r²SCAN+rVV10 of a compound with moments on an open d shell can be several times too narrow.", "r²SCAN+rVV10 can choose the wrong magnetic order, or give one to a crystal that really has none."], "caution": "The crystal's structure or ground state is in some doubt; see the notes after the results.", "values": {"mean_charges_e": {"Cu": 0.97, "C": 0.27, "N": -0.71, "H": 0.12, "Br": -0.56}, "charges_of_unlike_sites_e": {"C1": 0.43, "C2": 0.42, "C3": 0.37, "C4": 0.98, "C5": 0.01, "C6": 0.01, "C7": -0.03, "C8": -0.03, "N1": -0.05, "N2": -0.67, "N3": -0.84, "N4": -1.26, "H1": 0.16, "H2": 0.17, "H3": 0.11, "H4": 0.13, "H5": 0.06, "H6": 0.11}, "mean_basin_volumes_Å3": {"Cu": 14.9, "C": 10.0, "N": 14.4, "H": 5.8, "Br": 35.8}}, "structure": {"cell": {"a": 7.628, "b": 8.082, "c": 8.774, "alpha": 115.64, "beta": 105.42, "gamma": 101.81}, "sites": [["Cu", "1a", 0, 0, 0], ["C", "2i", 0.0987, 0.3045, 0.691], ["C", "2i", 0.221, 0.4021, 0.3604], ["C", "2i", 0.2316, 0.4781, 0.5413], ["C", "2i", 0.2551, 0.2746, 0.8018], ["C", "2i", 0.3085, 0.5257, 0.3075], ["C", "2i", 0.3227, 0.6782, 0.6762], ["C", "2i", 0.3998, 0.7238, 0.4407], ["C", "2i", 0.4049, 0.7991, 0.6208], ["N", "2i", 0.0698, 0.1527, 0.3768], ["N", "2i", 0.1182, 0.202, 0.2668], ["N", "2i", 0.1358, 0.3161, 0.5416], ["N", "2i", 0.3776, 0.2515, 0.891], ["H", "2i", 0.038, 0.8181, 0.3665], ["H", "2i", 0.0831, 0.4411, 0.7802], ["H", "2i", 0.3043, 0.469, 0.1696], ["H", "2i", 0.3303, 0.7348, 0.8156], ["H", "2i", 0.4687, 0.8247, 0.4048], ["H", "2i", 0.4786, 0.9557, 0.72], ["Br", "2i", 0.1397, 0.7831, 0.0615]], "relaxed_in": "r²SCAN+rVV10", "starting_structure": "a measured one from the Crystallography Open Database"}, "ground_state": {"method": "r²SCAN+rVV10", "program": "our DFT code", "energy_above_hull_meV_per_atom": 325, "magnetic_order": "ferromagnetic", "kind_of_order_is_decided_in_this_method": false}, "notes_on_the_results": {"notes": ["The remaining notes are on the crystal's structure and ground state.", "The magnetic order is undecided, since the lowest states are too close to rank with confidence. The spins lie 7.6 Å or more apart and hardly couple, so they would be paramagnetic at all but the lowest temperatures.", "The gap depends on the order: in r²SCAN+rVV10 and on the same k-points, another state, with opposed spins and no net moment, has a gap that is 0.09 eV wider."]}, "run_times": {"this_property": ["Our DFT code, r²SCAN+rVV10 single point with Bader charges (39 atoms, 120 k-points, spin-polarised): 80 s on 16 vCPUs (AMD EPYC)."]}}